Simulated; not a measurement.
{"material": "amorphous Al₀.₅La₀.₅O₀.₉₁N₀.₃₉ on GaN", "family": "amorphous insulators on GaN and silicon carbide", "design": {"channel": "GaN", "host": "Al", "guest": "La", "share": 0.5, "nitrogen": 0.3}, "what": "band alignment of amorphous Al₀.₅La₀.₅O₀.₉₁N₀.₃₉ on GaN(0001)", "method": "The line-up is the mean of 10 stacks in r²SCAN, and the insulator's edges are the median of 6 vibrating cells in dielectric-dependent PBE0. All were quenched with the learned potential PET-MAD. The channel's edges are HSE06's, with spin–orbit coupling. The code is our DFT code, but for the channel's lattice and spin–orbit shift and the permittivity, which are VASP's. The interfaces are abrupt, with no interlayer. A stack has a gap if r²SCAN gives it over 0.3 eV at its one k-point. The others are averaged in, and the barriers are unsound if they are the majority. The optical permittivity is from r²SCAN in VASP.", "check_against_measurements": {"summary": "Barriers for holes were compared with 18 photoemission values from three groups, mostly of simple oxides on GaN. A change of insulator within one group's values was 0.63 eV off, against 1.03 eV for predicting no change, but among the metal oxides alone it was hardly better than predicting no change. Barriers for electrons failed the same check (1.6 eV off, no better than no change), and oxynitrides, the interface's own dipole and the other properties are unchecked.", "properties": {"barrier for holes": {"bar": "missed, with an error in a change of 0.63 eV, where 0.5 was allowed and predicting no change gives 1.03", "least_change_taken_as_resolved": "0.65 eV"}}, "failed": {"barrier for electrons": "an error in a change of 1.63 eV, against a bar of 0.50 and 1.60 for predicting no change"}}, "known_limit": "Against 12 measured cases on GaN and SiC, ten of this method's conduction edges were within about 0.8 eV, as often high as low. MgO's was about 3 eV too low, and that of an oxide of Al and Ti 1.5 eV too high. So a change in the barrier for electrons between insulators was no better than predicting none.", "caveats": ["By our own rule, a cell is partly crystallised if its cations' strongest Bragg peak is over half a perfect crystal's. Glassy ones have 0.15 to 0.4 of it, and some lie between.", "The hybrid's gaps of these glasses can miss those of real films by about 2 eV either way. Silica's is 9.9 eV against a measured 8.9 (Afanas'ev and Stesmans, 2000), and MgO's barriers on GaN are 2.3 eV for holes and 0.1 for electrons, against a measured 1.2 and 2.8 (Supardan and colleagues, 2019)."], "against_photoemission": "This very pair wasn't compared. In the check's Al₂O₃ on GaN, the insulator's conduction edge over the channel's valence edge is 0.13 eV above the median of 3 series of measurements (whose values span 0.8 eV), and the barrier for holes is within 0.1 eV of the median of 2 series of measurements (whose values span 0.8 eV). In the check's Al₀.₆₄Ti₀.₃₆O₁.₆₈ on GaN, the insulator's conduction edge over the channel's valence edge is 1.55 eV above one group's measured value, and the barrier for holes is 0.66 eV above one group's measured value. In the check's La₂O₃ on GaN, the barrier for holes is 0.97 eV below one group's measured value. Nitrogen moves the valence edge, and this design may miss by another amount.", "percent_of_stacks_with_a_gap": 100.0, "channel_gap_ev": 3.154, "values": {"electron_barrier_ev": 1.502, "hole_barrier_ev": -0.426, "insulator_gap_ev": 4.23, "density_g_cm3": 4.838, "optical_permittivity": 4.087}, "standard_errors_of_sampling": {"electron_barrier_ev": 0.175, "hole_barrier_ev": 0.115, "insulator_gap_ev": 0.175, "density_g_cm3": 0.05, "optical_permittivity": 0.041}, "partly_crystallised_but_counted_with_the_rest": {"stacks": "0 of 10", "cells_of_the_glass": "0 of 6"}, "definitions": "The barrier for holes is the channel's valence edge less the insulator's, and that for electrons is the insulator's conduction edge less the channel's. By our own rule, the glass's valence edge passes over one filled level for every 20 anions, which in oxides usually puts it 0.2 to 0.7 eV under the highest, and with nitrogen can put it further. Its conduction edge passes over up to as many empty levels that are spread over fewer than ten atoms.", "run_times": ["r²SCAN and HSE06 on the channel's crystal in our DFT code (4 atoms): 11 s on 16 vCPUs (Intel Xeon).", "melt, quench and vibrations of the glass with PET-MAD, 6 runs (106 atoms): 1,598 to 2,016 s each on 4 vCPUs (AMD EPYC).", "r²SCAN relaxation of the glass in our DFT code, 6 runs (106 atoms): 234 to 486 s each on 16 vCPUs (AMD EPYC).", "levels of the glass in our DFT code, once with HSE06 and twice with dielectric-dependent PBE0, 6 runs (106 atoms): 245 to 659 s each on 16 vCPUs (AMD EPYC, Intel Xeon).", "melt and quench of the insulator on the channel with PET-MAD, 10 runs (291 atoms): 1,149 to 1,602 s each on 16 vCPUs (AMD EPYC).", "r²SCAN relaxation of the stack in our DFT code, 10 runs (381 atoms): 429 to 1,952 s each on 16 vCPUs (AMD EPYC, Intel Xeon)."]}